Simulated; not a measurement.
{"formula": "YAg2In", "space_group": "Fm-3m", "property": "pair of antisites", "of": {"defect": "Ag and In on each other's sites", "charge": 0}, "method": {"name": "r²SCAN supercell, relaxed in a fixed cell", "program": "dft", "known_error": "It wasn't checked against measurement; in our tests larger cells changed it by up to 0.52 eV, and may change it by more where the two atoms aren't neighbours or leave their sites."}, "notes": ["Two nearby atoms of unlike elements, from among Ag, In and Y, were exchanged in a supercell of 48 atoms that repeats every 9.8 Å, and all atoms were relaxed in the fixed cell."], "values": {"energy_to_exchange_two_nearby_atoms_eV": 0.81}, "structure": {"cell": {"a": 6.952}, "sites": [["Y", "4a", 0, 0, 0], ["Ag", "8c", 0.25, 0.25, 0.25], ["In", "4b", 0.5, 0.5, 0.5]], "relaxed_in": "r²SCAN", "starting_structure": "a measured one from the Crystallography Open Database"}, "ground_state": {"method": "r²SCAN", "program": "dft", "energy_above_hull_meV_per_atom": 0, "magnetic_order": "none"}, "notes_on_the_results": {"notes": ["The cheapest pair is Ag–In (3.01 Å), whose exchange takes 0.81 eV.", "The mean distance to the atoms that were nearest to each site goes from 3.01 to 3.07 Å with In on Ag's site (4 Y, 3 In and 1 Ag, which end at 2.90 to 3.15 Å) and from 3.01 to 2.94 Å with Ag on In's site (1 In and 7 Ag).", "One Ag lies 5.8 Å away, about as far as the supercell reaches, yet its bond to one Ag, which is 4.9 Å from the defect, goes from 3.48 to 3.61 Å. So the distortion may be that of the defect and its copies together, and a lone one's may differ. A learned potential (PET-OMat) gave DFT its first guess, and found no other low minimum by pushing the atoms around this pair, leaving aside any in which it goes back. Further pairs were relaxed only with that potential, which puts Ag–Y (3.01 Å) and In–Y (3.48 Å) higher, though it can misrank them."]}, "run_times": {"this_property": ["The learned potential PET-OMat, relaxations of a supercell with an antisite pair (48 atoms, 3 defect positions): 24 s on 16 vCPUs (AMD EPYC).", "r²SCAN relaxation in a fixed cell, 2 runs (48 atoms, 18 k-points, 4 steps): 49 to 54 s each on 16 vCPUs (AMD EPYC).", "r²SCAN single point, 3 runs (48 atoms): from 71 s (18 k-points, spin-polarised) to 3.8 min (144 k-points) on 16 vCPUs (AMD EPYC), summing to 6.2 min.", "r²SCAN single point, 2 runs (4 atoms): 5 s (6×6×6 k-mesh) and 7 s (12×12×12 k-mesh) on 4 vCPUs (AMD EPYC).", "Together these used 2.2 vCPU-hours.", "Its runs, timed or not, include those on the perfect crystal."]}}